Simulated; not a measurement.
{"formula": "AgCuGa2Se4", "space_group": "I-4", "property": "point defect", "of": {"defect": "Mg on Cu's site"}, "method": {"name": "r²SCAN supercell at one k-point, searched from several starting structures in PBEsol, corrected for its size, and set against HSE06's band edges", "program": "VASP 6.6.1, with our DFT code for the band edges and the permittivity, and pydefect 0.10.1 for the correction"}, "notes": ["Charges from +1 to −1 were calculated, in a supercell of 48 atoms whose images lie 10.7 Å apart. There, at one mean-value k-point, away from Γ, VASP relaxed ten defect structures with PBEsol, and then, with r²SCAN, the best at each charge that the defect held. A relaxation stops, often at its first step in the second functional, once it is predicted to gain under 4 meV more in the first or 8 meV in the second, and that gain is counted. One that runs out of steps may have up to 50 meV left. The size correction (after Kumagai and Oba) uses a static permittivity of 11.4 to 11.9 by axis.", "Only the nearest neighbours are listed, so longer bonds may be left out.", "The remaining notes are on the crystal's structure and ground state.", "r²SCAN puts Cu's and Ag's filled d levels too high, so such a compound's gap is typically 0.6 to 1.1 eV too narrow, and can close."], "caution": "Some of these results are doubtful; see the notes after them.", "structure": {"cell": {"a": 5.785, "c": 11.144}, "sites": [["Ag", "2a", 0, 0, 0], ["Cu", "2c", 0, 0.5, 0.25], ["Ga", "2b", 0, 0, 0.5], ["Ga", "2d", 0, 0.5, 0.75], ["Se", "8g", 0.2352, 0.2361, 0.3682]], "relaxed_in": "r²SCAN", "starting_structure": "a calculated one from the Materials Project"}, "values": {"host_band_gap_eV": 1.31, "stable_charges": [1, 0], "transition_levels": [{"charges": "+1/0", "above_valence_band_eV": 1.3, "below_conduction_band_eV": 0.01, "kind": "shallow donor"}], "formation_energy_with_fermi_level_at_valence_band_top_eV": {"+1": -0.52, "0": 0.78}, "formation_energy_with_fermi_level_in_mid_gap_eV": 0.14, "growth_for_these_energies": {"favours_the_defect": "most", "chemical_potentials_from_elements_at_0_K_eV": {"Mg": -2.24, "Cu": -0.13}, "in_equilibrium_with": ["the phases into which the crystal would decompose, in its place", "elemental Ag", "solid AgGaSe₂ from the Materials Project", "solid CuGaSe₂ from the Materials Project", "solid MgGa₂Se₄ (structure by analogy)"]}}, "ground_state": {"method": "r²SCAN", "program": "our DFT code", "energy_above_hull_meV_per_atom": 11, "magnetic_order": "none"}, "notes_on_the_results": {"notes": ["Aligned by the mean electrostatic potential, HSE06's valence-band top lies 0.52 eV below r²SCAN's, and its conduction-band bottom 0.22 eV above r²SCAN's, whose gap is 0.56 eV with the supercell's settings. Unless it is said below, a deep level stays put while those edges move, so its depth changes by that edge's shift.", "The level (+1/0) is shallow: no deeper state of its electron was found by a search that began in PBEsol, and a hydrogen-like model with a calculated band mass of 0.11 free-electron masses binds it by roughly 0.011 eV.", "At a charge of +1, it has 4 Se at 2.56 Å, where Cu had 4 Se at 2.43 Å.", "These energies put the crystal 11 meV per atom above its competing phases of other formulas, which is within the functional's error, so it is taken as level with them, which narrows the chemical potentials' range or fixes them.", "At a charge of −1 the extra electrons spread widely from each of the search's usual starting structures that settled in PBEsol, whose conduction band lies too low. So four distorted starting structures were relaxed again at a k-point where that band lies 0.44 eV higher. The lowest structure that kept those electrons localised gave no such state back at the usual k-point, with its atoms held. A DX centre isn't ruled out.", "With the Fermi level less than 0.52 eV above the valence-band top its energy is below zero, so it would form until it had pushed the Fermi level back."], "on_the_method": {"known_error": "Twenty donors' levels were 0.15 eV from measured ones on average, but the seven deeper than 0.1 eV were 0.4 off and the worst 1.4; formation energies were 0.5 eV off for Schottky and Frenkel pairs, nearly all in halides, and a like calculation of neutral oxygen vacancies was 0.8 eV off."}}, "run_times": {"this_property": ["Our DFT code, r²SCAN single point (8 atoms, 4×4×4 k-mesh): 13 s on 4 vCPUs (Intel Xeon).", "Our DFT code, HSE06 single point with band energies (8 atoms, 75 k-points, bands at 1 k-point): 63 s on 16 vCPUs (Intel Xeon).", "Our DFT code, r²SCAN single point with band energies (8 atoms, 5×5×5 k-mesh, bands at 4 k-points): 13 s on 4 vCPUs (Intel Xeon).", "Our DFT code, r²SCAN DFPT Γ-point phonons, permittivity and Born charges with their ground state (8 atoms, 200 k-points, further k-points of its own for the field's response): 2.5 min on 16 vCPUs (AMD EPYC).", "pydefect, finite-size charge corrections, 11 runs: 1 to 3 s each on 4 vCPUs (AMD EPYC), summing to 21 s.", "Its runs, timed or not, include those on the perfect crystal, and any on an element, but not those behind its hull of competing phases."]}}